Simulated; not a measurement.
{"kind": "the pinning of a ferroelectric domain wall by a point defect", "material": "HfO₂", "phase": "the polar orthorhombic phase (Pca2₁), with its long axis a, its polar and spacer layers of oxygen stacked along b, and its polar axis c. Its non-polar parent is taken as the cubic fluorite", "condition": "a bulk crystal strained across its polar axis, by +1% in both directions, with c relaxed, as in a film", "wall": "180° wall on (010), with the tetragonal pattern kept and the polar layers in register", "domains": "B is A under the operation (−a,b,−c) about a cation's site of the cubic fluorite. The tetragonal pattern is the oxygen columns' alternating shift along a.", "route": "As the wall moves, each oxygen stays within its own tetrahedron of cations.", "defect": "a vacancy of O, with a charge of +2", "site": "at (0.25, 0.75, 0.25) of the non-polar parent's cell. The oxygen's site has 3 cation neighbours in A and 3 in B", "method": "Plane-wave PAW DFT at 0 K, with no applied field and no zero-point energy, in our DFT code, whose builds are named with the runs below. The main method is r²SCAN+rVV10, on whose forces the structures were relaxed. The periodic cell has 216 sites and two walls, and is 46 Å long. Its vectors are held at the clean cell's, midway through a step. The defect repeats every 7.3 Å along the wall, one to 53 Å², and every energy is for that area. A uniform background balances its charge, with no correction. Its images make a charged sheet, whose field can attract a wall that is more polarisable than a domain. One wall was put at 4 places, 5.1 Å apart. At each, the defect began on its own site, wherever the switching had carried that, and its diffusion wasn't searched. Deep in a domain the defect lies 12.7 Å or more from either wall. Each time DFT relaxed it, the learned potential PET-MAD then relaxed 11 shaken copies, and DFT tried the lowest other forms that it found, and those from the wall's other places, if any. PET-MAD also relaxed up to 22 starts each time with one nearby oxygen moved by about 1 Å. DFT tried up to three low forms from those, and any like forms from the other places, short of a hop, which lowered none of the structures. Switching carries the defect along, and a wall that leaves it behind wasn't calculated. A wall's stated distance leaves out any slide or lean of under a fifth of a step. At its lowest place, the host's moves and any empty site count from a clean cell whose wall lies only about there, which can shift them by 0.1 Å or more. A climbing elastic band joins each place to the next. It began on the clean wall's path, and on another too where PET-MAD found a lower one from other orders of the moving rows. The values in r²SCAN, PBEsol, LDA and HSE06 are single points on the main method's structures, stretched to each one's own lattice, which tend to agree better than separate relaxations would. At this wall the LDA can favour the form halfway through a step, where it usually has no point. So its barriers, which count from a band's ends, can lie far under its highest climbs, as they did by 21 to 69% in three alloys that are rich in Zr. Our DFT code's energies are on a shifted 2×2×1 k-mesh, at a cutoff of 540 eV (510 in HSE06). Its search for lower electronic states was on for each of those points, which were closed shells, without spin.", "numerical_checks": "For 55 cases in AlN, GaN and ZnO, a cell of 1.5 or 2 times the area, with longer columns, changed 54 bindings by 0.012 eV on average (7% of their mean size, and 0.15 eV at most, though some under 0.04 eV rose by half or more), and one by 0.22 eV, or 46% (GaN's N vacancy with a charge of +3, which took another form in the wider cell). But the barrier through the defect, less the clean wall's, fell in 46 of the 47 that have one, on average by about 100% of its mean size, and in nine enough to change its sign. For three defects in PbTiO₃, at 2.25 times the area, those two changes were 27% and 87%. For six at HfO₂'s Pbca wall, at twice the area, they were 7% and 104%, and for a charged vacancy the second changed sign. At another of HfO₂'s (010) walls three bindings fell by 8 to 38%, most for a charged vacancy that had held the wall partway through a step. So barriers, and such bindings, hold only for the cell that is named. Other walls of fluorites, and the niobates, hadn't been compared so. In 16 cases VASP's bindings on the same structures differed by 4% on average. Three times as many shaken copies changed none of 15 defects in AlN, HfO₂ and PbTiO₃ by over 1 meV, but shakes can miss a lower form altogether. Only fluorites can have had such starts, and the method says if they did. ", "series": ["The 180° wall on (010), with the tetragonal pattern kept and the polar layers in register, moving so that each oxygen stays within its own tetrahedron of cations, in HfO₂, a bulk crystal strained across its polar axis, by +1% in both directions, with c relaxed, as in a film, with a defect at (0.25, 0.75, 0.25) of the non-polar parent's cell, in a supercell of 216 sites, changing the defect", "The 180° wall on (010), with the tetragonal pattern kept and the polar layers in register, moving so that each oxygen stays within its own tetrahedron of cations, in HfO₂, with a vacancy of O, with a charge of +2, at (0.25, 0.75, 0.25) of the non-polar parent's cell, changing the biaxial strain"], "lab_check": "No measured wall energy, barrier or binding energy was found for HfO₂ or ZrO₂, so these values are unchecked. Of the first twelve 180° walls calculated in Hf₀.₅Zr₀.₅O₂, the main method's lowest is the one that is locally Pbca, which is the one that has been imaged (PMC8814215). That is a weak test, since earlier calculations agree. A preprint's line scans find more La at two of HfO₂'s walls than in the domains (arXiv:2603.15041), and our mark, set beforehand, was that La paired with a vacancy binds by over 0.05 eV at more than half of the walls. It does so at four of the six that were calculated, one of them by only 0.07 eV, and the other two give no binding, since the vacancy hops. That too is weak, as it tests only a sign, and our rule for telling a hop was settled after those runs.", "doubts": ["Some of these results are doubtful; see the notes after them."], "frame": "The wall lies in the xy plane, with the domain A above it and B below, and a step moves it upwards, so that B grows. From the non-polar parent, A's cations are shifted against its anions towards +x, and B's towards −x, and at a 90° wall both towards +z as well. A row is a line of atoms along x.", "meanings": "The binding energy is how far the lowest of the wall's places lies below the defect deep in the domain that it prefers. It's about zero or negative for a defect that repels the wall. It's counted from the named site, and another may be far lower even in a domain. The highest climb is the largest rise from any place to a later one as the wall passes, where steps beyond those calculated are taken to have the clean barrier.", "binding_energy_eV": {"r²SCAN+rVV10": 0.572, "r²SCAN": 0.512, "PBEsol": 0.516, "LDA": 0.569, "HSE06": 0.496}, "energy_deep_in_B_less_that_deep_in_A_eV": {"r²SCAN+rVV10": -0.019, "r²SCAN": -0.021, "PBEsol": -0.019, "LDA": -0.016, "HSE06": -0.022}, "clean_wall's_barrier_eV": {"r²SCAN+rVV10": 0.315, "r²SCAN": 0.33, "PBEsol": 0.288, "LDA": 0.255, "HSE06": 0.318}, "highest_climb_to_pass_the_defect_upwards_and_downwards_eV": {"r²SCAN+rVV10": [0.886, 0.906], "r²SCAN": [0.843, 0.864], "PBEsol": [0.804, 0.823], "LDA": [0.824, 0.84], "HSE06": [0.814, 0.836]}, "agreement": "The methods agree on the sign of the defect's binding energy to the wall, and span 13% of the largest value. The methods agree on the sign of the highest climb to pass the defect, in the harder direction, less the clean wall's barrier, and span 12% of the largest value.", "as_the_wall_passes": {"states": ["defect deep in A", "wall 7.7 Å below the defect", "top of band 1", "wall about centred on the defect", "top of band 2", "wall 7.6 Å above the defect", "defect deep in B"], "energies_eV": {"r²SCAN+rVV10": [0.0, -0.052, 0.044, -0.591, 0.044, -0.051, -0.019], "r²SCAN": [0.0, -0.055, 0.044, -0.533, 0.044, -0.054, -0.021], "PBEsol": [0.0, -0.048, 0.061, -0.535, 0.06, -0.047, -0.019], "LDA": [0.0, -0.044, 0.066, -0.585, 0.065, -0.044, -0.016], "HSE06": [0.0, -0.061, 0.023, -0.518, 0.023, -0.059, -0.022]}}, "in_r²SCAN+rVV10": {"clean_wall_energy_mJ_per_m2": 370, "single_domain": {"lattice_Å": {"a": 5.284, "b": 5.068, "c": 5.013}, "tensile_stress_GPa": {"a": 4.7, "b": 4.8, "c": 0.0}, "change_of_polarisation_as_the_wall_passes_by_Berry_phases_µC_per_cm2": 101.3}, "deep_in_A": {"a vacancy of O": {"distances_of_the_nearest_counter_ions_from_the_empty_site_Å": [2.29, 2.32, 2.4, 3.19]}, "furthest_move_of_a_host_atom": "O, by 0.37 Å"}, "deep_in_B": {"a vacancy of O": {"distances_of_the_nearest_counter_ions_from_the_empty_site_Å": [2.29, 2.32, 2.41, 3.2]}, "furthest_move_of_a_host_atom": "O, by 0.38 Å"}, "at_the_lowest_of_the_wall's_places": {"a vacancy of O": {"distances_of_the_nearest_counter_ions_from_the_empty_site_Å": [2.13, 2.14, 2.67, 2.67]}, "furthest_move_of_a_host_atom": "O, by 0.61 Å"}}, "from_the_last_filled_level_to_the_first_empty_one_on_the_k-mesh_deep_in_A_deep_in_B_and_at_the_lowest_place_eV": {"about": "The charged sheet bends the bands across this cell, which can narrow these by 1 eV or more, and in a squat cell its images can widen them. So they're neither the crystal's gap nor a lone defect's level.", "r²SCAN+rVV10": [2.66, 2.65, 3.16], "HSE06": [3.64, 3.62, 4.14], "with_the_walls_and_no_defect": {"r²SCAN+rVV10": 4.83, "HSE06": 5.97}}, "structure_in_r²SCAN+rVV10": {"about": "The atoms within 3.9 Å of the defect at the lowest of the wall's places, in Å from it.", "atoms": ["Hf -1.302 0.871 -1.450", "Hf 1.300 0.874 1.452", "O 0.045 -0.729 2.058", "O -0.048 -0.732 -2.058", "O 0.001 2.253 0.000", "O 2.273 -0.785 0.190", "O -2.273 -0.785 -0.189", "Hf 1.374 -1.914 -1.256", "Hf -1.374 -1.914 1.257", "O 0.000 -2.815 0.001", "O -2.544 1.790 -0.031", "O 2.544 1.790 0.034", "O 0.186 1.888 -2.524", "O -0.189 1.892 2.525", "O 2.569 -0.181 -2.576", "O -2.573 -0.176 2.582", "O -2.352 -0.135 -2.850", "O 2.346 -0.129 2.856", "Hf -1.246 3.410 1.262", "Hf 1.246 3.411 -1.263"]}, "notes_on_the_results": {"doubts": ["At 2 of its places the flat wall was no minimum, and all or part of it moved with no barrier.", "At its lowest place the wall is partway through a step. Holding it there costs more for a larger area, so the binding depends on the defects' spacing."]}, "run_times": ["r²SCAN+rVV10 relaxation of the unit cell in our DFT code, with starts or steps proposed by the learned potential PET-MAD, and its Berry phases, 2 runs (12 atoms): 72 to 73 s each on 8 vCPUs (AMD EPYC).", "r²SCAN+rVV10 relaxations and elastic bands of a clean wall in our DFT code, with starts or steps proposed by the learned potential PET-MAD and a rough term for long-range fields (108 atoms): 2,354 s on 16 vCPUs (AMD EPYC).", "r²SCAN+rVV10 single points in our DFT code, with a search for lower electronic states, 3 runs (108 to 216 atoms): 1,049 to 4,318 s each on 16 vCPUs (AMD EPYC 9755, Intel Xeon).", "r²SCAN+rVV10 relaxations and elastic bands of the clean wall in the defect's cell, in our DFT code, with starts or steps proposed by the learned potential PET-MAD (216 atoms): 4,756 s on 32 vCPUs (AMD EPYC).", "r²SCAN+rVV10 relaxations of the defect with the wall at one place, in our DFT code, with starts or steps proposed by the learned potential PET-MAD, 6 runs (215 atoms): 740 to 3,060 s each on 16 vCPUs (AMD EPYC, Intel Xeon).", "r²SCAN+rVV10 relaxations in our DFT code, where the defect's forms at the wall's places differed, from each other's (215 atoms): 2,115 s on 16 vCPUs (AMD EPYC).", "a search by the learned potential PET-MAD for forms of the defect with one anion moved far, and r²SCAN+rVV10 relaxations in our DFT code of any low ones, 6 runs: 272 to 403 s each on 16 vCPUs (AMD EPYC, Intel Xeon).", "r²SCAN+rVV10 elastic bands of one step of the wall, in our DFT code, with starts or steps proposed by the learned potential PET-MAD, 2 runs (215 atoms): 2,906 to 4,644 s each on 16 vCPUs (AMD EPYC, Intel Xeon).", "r²SCAN relaxation of the unit cell in our DFT code, with starts or steps proposed by the learned potential PET-MAD, and its Berry phases, 2 runs (12 atoms): 61 to 86 s each on 8 vCPUs (AMD EPYC).", "r²SCAN single points in our DFT code, with a search for lower electronic states, 2 runs (215 to 216 atoms): 2,198 to 3,292 s each on 16 vCPUs (AMD EPYC 9755, Intel Xeon).", "PBEsol relaxation of the unit cell in our DFT code, with starts or steps proposed by the learned potential PET-MAD, and its Berry phases, 2 runs (12 atoms): 63 to 69 s each on 8 vCPUs (AMD EPYC).", "PBEsol single points in our DFT code, with a search for lower electronic states, 2 runs (215 to 216 atoms): 446 to 816 s each on 16 vCPUs (AMD EPYC, AMD EPYC 9755).", "LDA relaxation of the unit cell in our DFT code, with starts or steps proposed by the learned potential PET-MAD, and its Berry phases, 2 runs (12 atoms): 55 to 124 s each on 8 vCPUs (AMD EPYC).", "LDA single points in our DFT code, with a search for lower electronic states, 2 runs (215 to 216 atoms): 592 to 921 s each on 16 vCPUs (AMD EPYC 9755, Intel Xeon).", "HSE06 relaxation of the unit cell in our DFT code, with starts or steps proposed by the learned potential PET-MAD, 2 runs (12 atoms): 63 to 126 s each on 8 vCPUs (AMD EPYC).", "HSE06 single points in our DFT code, with a search for lower electronic states, 2 runs (215 to 216 atoms): 176 to 240 s each on one H100."]}